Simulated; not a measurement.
{"material": "amorphous Ge₃₄S₆₆", "family": "selector and phase-change alloys", "design": {"base": "S", "second": "Ge", "second_percent": 34, "third": null, "third_percent": 0, "fourth": null, "fourth_percent": 0}, "nominal_atomic_percent": {"Ge": 34.0, "S": 66.0}, "method": "One cell of this glass, which learned potentials quenched from the melt and DFT then relaxed. One cell's values scatter about the glass's. The melts were cooled under a load, which was chosen to bring six trial glasses near their measured densities. So fast a quench leaves more disorder than a real glass has, and the composition may really crystallise or unmix. VASP then calculated the cells in r²SCAN+rVV10 at one k-point, without spin. A cell counts as relaxed if no force is over 0.15 eV/Å. A learned potential proposes how the ions follow a strain or a field, and directions in which it slides are pinned. That can leave one cell's modulus a fifth too high. The moduli are Voigt's averages, an upper bound. Neighbours are counted within 0.4 Å of the sum of their covalent radii but not across four-membered rings, and their means are over the atoms. The mean bond length averages each kind of bond's median. The formation energy is from the elements' crystals and molecules, whose runs had their own cutoff and k-meshes, with no correction. The electrons' responses are plain r²SCAN's. The spectrum is of independent electrons on a finer mesh, with the empty bands raised by HSE06's shift. Tauc's line is fitted where α is 100,000 to 400,000 per cm. The index is at 1550 nm, from that spectrum alone. The index leaves out the defects' absorption, below the Tauc gap or under 0.25 eV in r²SCAN. A nearly gapless cell's index can be a fifth from the others'.", "check_against_measurements": {"summary": "Against measurements on chalcogenide films and glasses, this method's mean error, and its root-mean-square error in a change, were: density 3% low and 4% (32 cases, and 1 with no value); Young's modulus 14% low and 20% (32 cases); index 7% high and 11% (18 cases); dielectric constant κ 4% high and 24% (8 cases, and 2 with no value); Tauc gap 22% low and 29% (27 cases). Over amorphous materials of all sorts, they were 1% high and 2% for 50 bond lengths, and 1% high and 13% for 53 coordination numbers. Between like materials the Tauc gap did no better than predicting no change. There were too few cases to judge dielectric constant κ. No formation energy or thermal conductivity was compared.", "properties": {"density": {"bar": "met", "least_change_taken_as_resolved": "10%"}, "Young's modulus": {"bar": "missed, with an error in a change of 20%, against a bar of 13% and 44% for predicting no change", "least_change_taken_as_resolved": "22%"}, "refractive index": {"bar": "missed, with an error in a change of 11%, against a bar of 3.5% and 22% for predicting no change", "least_change_taken_as_resolved": "13%"}, "mean bond length": {"bar": "missed, with an error in a change of 2.7% among films, against a bar of 2% and 22% for predicting no change", "least_change_taken_as_resolved": "4%"}, "mean coordination number": {"bar": "missed, with an error in a change of 13% (15% among films), against a bar of 10% and 69% for predicting no change", "least_change_taken_as_resolved": "17%"}}, "failed": {"Tauc gap, between like materials": "an error in a change of 29%, against a bar of 9% and 24% for predicting no change"}}, "atoms_in_the_cell": {"Ge": 34, "S": 66}, "density_g_per_cm3": 2.743, "youngs_modulus_gpa": 13.717, "mean_coordination": 2.66, "mean_bond_length_angstrom": 2.237, "formation_energy_ev_per_atom": -0.281, "bulk_modulus_gpa": 10.339, "shear_modulus_gpa": 5.363, "failures": [], "structure_from_the_learned_potential": {"cubic_cell_side_angstrom": 13.964, "positions_angstrom": {"Ge": [[11.729, 0.359, 12.561], [1.65, 8.63, 9.791], [0.195, 2.364, 13.898], [10.498, 11.926, 5.424], [8.317, 11.81, 13.45], [12.604, 12.943, 7.018], [1.764, 11.33, 7.661], [3.702, 1.367, 13.588], [11.148, 4.837, 0.407], [7.066, 1.795, 9.064], [4.768, 6.921, 10.299], [8.697, 2.882, 1.965], [5.329, 3.785, 5.106], [13.091, 8.74, 0.31], [2.634, 2.836, 5.38], [12.614, 3.705, 11.211], [13.581, 6.069, 8.781], [13.9, 5.069, 5.518], [8.088, 5.297, 3.682], [5.211, 13.135, 1.019], [5.201, 3.606, 11.423], [9.645, 0.829, 13.864], [4.976, 6.58, 13.935], [11.71, 11.035, 13.204], [13.498, 7.783, 3.531], [11.423, 7.313, 6.49], [4.576, 11.179, 6.74], [8.561, 8.742, 4.77], [3.409, 9.544, 12.511], [2.109, 13.248, 1.746], [5.092, 0.631, 6.38], [6.759, 8.958, 12.101], [2.25, 8.161, 1.454], [9.722, 0.928, 7.161]], "S": [[2.166, 2.095, 1.101], [2.948, 0.653, 5.754], [0.415, 2.892, 5.497], [8.165, 13.773, 12.474], [3.745, 6.513, 1.817], [13.017, 3.954, 9.031], [0.812, 7.318, 13.959], [11.688, 5.223, 5.785], [3.656, 8.16, 8.865], [1.303, 9.127, 3.193], [12.681, 3.227, 1.271], [11.696, 8.902, 12.55], [11.91, 1.029, 7.493], [12.717, 8.744, 5.378], [8.566, 0.172, 8.917], [1.6, 10.14, 11.459], [11.83, 7.448, 8.663], [8.528, 10.24, 11.843], [11.9, 7.936, 1.989], [8.927, 0.662, 2.03], [3.72, 3.554, 3.551], [2.625, 11.048, 5.629], [6.857, 4.131, 2.228], [9.704, 10.481, 3.93], [6.045, 12.623, 5.972], [5.019, 1.078, 8.592], [3.589, 2.043, 11.513], [5.174, 10.433, 11.585], [11.372, 1.848, 10.958], [9.245, 7.864, 6.686], [3.396, 9.938, 0.7], [7.561, 3.569, 7.816], [11.605, 12.374, 11.451], [6.44, 1.838, 5.087], [0.464, 9.597, 8.223], [6.915, 7.369, 10.529], [3.363, 13.067, 13.53], [0.548, 13.131, 8.107], [13.76, 0.217, 13.438], [3.55, 7.194, 12.255], [0.692, 3.476, 12.067], [9.479, 3.156, 7.197], [5.735, 9.23, 6.743], [4.436, 4.829, 9.731], [6.334, 9.124, 4.768], [4.092, 13.013, 2.894], [8.797, 7.313, 3.029], [0.71, 6.787, 10.578], [9.308, 3.112, 13.764], [10.146, 11.623, 0.743], [9.196, 13.75, 5.308], [6.659, 5.564, 5.348], [5.704, 1.313, 0.588], [9.841, 3.862, 3.585], [6.672, 8.0, 0.157], [7.148, 2.618, 11.153], [3.684, 11.675, 8.733], [11.557, 5.373, 12.145], [6.693, 11.487, 1.016], [5.596, 4.501, 13.435], [0.453, 5.764, 3.487], [1.039, 6.2, 7.069], [11.007, 11.431, 7.552], [3.884, 4.014, 6.793], [12.593, 12.519, 4.826], [13.541, 10.928, 0.532]]}}, "structure_relaxed_by_dft": {"cubic_cell_side_angstrom": 14.053, "positions_angstrom": {"Ge": [[11.77, 0.34, 12.611], [1.696, 8.673, 9.949], [0.231, 2.304, 13.98], [10.632, 11.884, 5.488], [8.3, 11.993, 13.476], [12.724, 12.93, 7.099], [1.848, 11.332, 7.756], [3.829, 1.75, 13.608], [11.331, 4.872, 0.242], [7.212, 1.969, 9.021], [4.692, 6.945, 10.654], [8.731, 3.024, 1.754], [5.341, 3.8, 5.065], [13.132, 8.805, 0.425], [2.664, 2.857, 5.371], [12.824, 3.617, 11.216], [13.75, 6.073, 8.874], [14.027, 5.116, 5.568], [8.042, 5.392, 3.505], [5.164, 13.262, 0.97], [4.887, 3.375, 11.333], [9.676, 0.894, 13.84], [5.385, 6.601, 0.242], [11.696, 11.102, 13.36], [13.6, 7.869, 3.609], [11.543, 7.282, 6.562], [4.678, 11.29, 6.881], [8.625, 8.744, 4.843], [3.421, 9.595, 12.683], [2.13, 13.176, 1.582], [5.11, 0.669, 6.35], [6.767, 9.129, 12.347], [2.301, 8.294, 1.571], [9.851, 0.855, 7.121]], "S": [[2.126, 1.914, 1.109], [2.942, 0.671, 5.815], [0.444, 2.929, 5.501], [8.18, 13.963, 12.464], [3.823, 6.804, 2.056], [13.266, 3.913, 9.046], [0.807, 7.436, 0.114], [11.804, 5.193, 5.835], [3.722, 8.221, 9.107], [1.175, 9.334, 3.212], [12.809, 3.314, 1.193], [11.654, 8.941, 12.794], [12.036, 0.952, 7.517], [12.822, 8.757, 5.505], [8.648, 0.244, 8.899], [1.596, 10.19, 11.582], [11.943, 7.39, 8.743], [8.488, 10.459, 11.837], [11.953, 7.95, 2.112], [9.006, 0.823, 1.943], [3.743, 3.534, 3.51], [2.762, 11.012, 5.742], [6.858, 4.266, 1.959], [9.821, 10.449, 3.995], [6.089, 12.75, 6.03], [5.153, 1.253, 8.522], [3.729, 1.451, 11.386], [5.149, 10.533, 11.707], [11.496, 1.819, 10.96], [9.347, 7.782, 6.716], [3.266, 10.148, 0.757], [8.345, 3.687, 8.155], [11.637, 12.407, 11.557], [6.475, 1.868, 5.082], [0.531, 9.612, 8.322], [6.862, 7.347, 10.927], [3.415, 13.139, 13.604], [0.602, 13.143, 8.144], [13.737, 0.168, 13.584], [3.605, 7.303, 12.616], [0.793, 3.317, 12.099], [9.293, 2.944, 6.506], [5.939, 9.401, 7.001], [4.22, 4.93, 9.857], [6.396, 9.068, 5.025], [4.066, 13.049, 2.862], [8.676, 7.47, 2.983], [0.714, 6.818, 10.704], [9.407, 3.19, 13.656], [10.12, 11.815, 0.731], [9.329, 13.697, 5.311], [6.749, 5.509, 5.303], [5.742, 1.315, 0.612], [9.885, 4.084, 3.329], [6.702, 8.563, 0.384], [7.064, 2.889, 11.068], [3.735, 11.799, 8.852], [11.795, 5.345, 12.079], [6.771, 11.731, 1.036], [4.382, 3.986, 13.396], [0.525, 5.863, 3.569], [1.088, 6.236, 7.133], [11.103, 11.43, 7.638], [3.908, 4.079, 6.761], [12.744, 12.451, 4.912], [13.506, 11.007, 0.631]]}}, "run_times": ["melt and quench on a learned NEP in LAMMPS, and an anneal on PET-MAD-S 1.6, 6 runs (100 atoms): 1,527 to 1,559 s each on 4 vCPUs (AMD EPYC).", "r²SCAN+rVV10 relaxation in VASP, 6 runs (100 atoms): 281 to 1,225 s each on 16 vCPUs (AMD EPYC, Intel Xeon).", "r²SCAN response to a field in VASP, 4 runs (100 atoms): 1,811 to 2,514 s each on 16 vCPUs (AMD EPYC, Intel Xeon).", "r²SCAN+rVV10 force constants in VASP, 4 runs (100 atoms): 588 to 838 s each on 16 vCPUs (AMD EPYC, Intel Xeon).", "r²SCAN+rVV10 elastic constants in VASP, 6 runs (100 atoms): 612 to 1,192 s each on 16 vCPUs (AMD EPYC, Intel Xeon).", "HSE06 levels in VASP, 4 runs (100 atoms): 140 to 203 s each on 16 vCPUs (AMD EPYC, Intel Xeon).", "r²SCAN optical spectrum in VASP, 4 runs (100 atoms): 380 to 779 s each on 16 vCPUs (AMD EPYC, Intel Xeon)."]}